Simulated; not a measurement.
{"formula": "In2Te3", "space_group": "I4_1md", "property": "surface energy and band edges", "of": {"face": "(1 1 0)", "termination": "InTe, with Te at 1.50 Å beneath it as cut"}, "method": {"name": "r²SCAN+rVV10 on a slab", "program": "dft"}, "notes": ["The cut isn't flat, but goes round some atoms.", "The cut breaks 5.6 In–Te (2.85 Å) bonds per nm², for the two new faces together.", "The slab is bare and stoichiometric. A learned potential (PET-OMat) chose its cut and starting positions, from which r²SCAN+rVV10 relaxed it, with its middle held.", "The values leave out spin–orbit coupling.", "The remaining notes are on the crystal's structure and ground state.", "The gap in r²SCAN+rVV10 is typically 20 to 30% too narrow, by our tests.", "With spin–orbit coupling a gap in r²SCAN+rVV10 is usually too narrow, so it needn't be nearer the real one than the gap without."], "caution": "Some of these results are doubtful; see the notes after them.", "structure": {"cell": {"a": 8.071, "c": 12.424}, "sites": [["In", "8b", 0, 0.2342, 0], ["Te", "4a", 0, 0, 0.6119], ["Te", "8b", 0, 0.2385, 0.2251]], "relaxed_in": "r²SCAN+rVV10", "starting_structure": "a calculated one from the Alexandria database", "slab": {"atoms": 40, "thickness_A": 22.8, "surface_cell": {"a": 8.44, "b": 8.44, "gamma": 94.9}}}, "values": {"surface_energy_J_per_m2": null, "ionisation_energy_eV": null, "electron_affinity_eV": null}, "ground_state": {"method": "r²SCAN+rVV10", "program": "dft", "energy_above_hull_meV_per_atom": 39, "magnetic_order": "none"}, "notes_on_the_results": {"notes": ["More than 3.5 Å below the face, neighbouring atoms move 0.8 Å against each other as the slab relaxes, so it may no longer be a piece of this crystal. So its figures are unreliable, and none is given as a value.", "The remaining notes are on the crystal's structure and ground state.", "The crystal lies 39 meV per atom above another structure of this formula, one from our own calculations in space group Cc."], "on_the_method": {"known_error": "None applies, since it gives no value."}}, "run_times": {"this_property": ["The learned potential PET-OMat, first guess at the structure, which DFT may not use (10 atoms): 11 s on 4 vCPUs (AMD EPYC).", "The learned potential PET-OMat, screening and relaxations of candidate slabs, 3 runs (at most 128 atoms): from 73 s (1 face) to 7.0 min (12 faces) on 16 vCPUs (AMD EPYC), summing to 9.8 min.", "r²SCAN+rVV10 single point, 20 runs: from 15 s (20 atoms, 24 k-points) to 13 min (120 atoms, 16 k-points, cell with vacuum) on 16 vCPUs (AMD EPYC), summing to 54 min.", "r²SCAN+rVV10 single point, 3 runs (10 atoms): from 18 s (45 k-points) to 23 s (42 k-points) on 4 vCPUs (AMD EPYC), summing to 60 s.", "r²SCAN+rVV10 relaxation in a fixed cell, 6 runs (cell with vacuum): from 57 s (40 atoms, 4 k-points, 9 steps) to 8.8 min (60 atoms, 6 k-points, 21 steps) on 16 vCPUs (AMD EPYC), summing to 22 min.", "r²SCAN+rVV10 single point with band energies, 2 runs (cell with vacuum): 88 s (40 atoms, 9 k-points, bands at 20 k-points) and 5.9 min (60 atoms, 28 k-points, bands at 17 k-points) on 16 vCPUs (AMD EPYC).", "r²SCAN+rVV10 single point with band energies, 2 runs (10 atoms, bands at 1 k-point): 10 s (16 k-points) and 15 s (75 k-points) on 4 vCPUs (AMD EPYC).", "HSE06 single point with band energies (10 atoms, 75 k-points, bands at 1 k-point): 29 s on 16 vCPUs (AMD EPYC).", "Together these used 25 vCPU-hours.", "These runs were for 5 cuts of its faces together."]}}